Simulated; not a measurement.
{"formula": "CsGaUS4", "space_group": "P2_1/m", "property": "band gap", "method": {"name": "HSE06, without phonons or spin–orbit coupling", "program": "dft", "known_error": "We have no test on such magnets, and in our tests on four magnetic dioxides of actinides HSE06 missed the measured gap by 0.3 eV on average."}, "notes": ["Whether the gap is direct is judged in the zone of the magnetic cell, which is twice as large as the crystal's primitive cell and folds its bands.", "HSE06 with spin–orbit coupling isn't set up here for magnets.", "Spin–orbit coupling, which is left out, splits a partly filled f shell, and may change this gap markedly.", "The remaining notes are on the crystal's structure and ground state.", "A partly filled 5f shell has several states in r²SCAN, and a calculation can end in one that is up to 0.1 eV per atom above the lowest, with another gap and another ranking of the magnetic orders.", "The ground state's moments on uranium are the spins alone, without the orbital moments that spin–orbit coupling brings. The real moments on uranium, and their order, may be quite different, or they may vanish.", "r²SCAN puts the filled 5f levels of uranium too high and the empty ones too low, so the real gap may be much wider than r²SCAN's.", "r²SCAN+rVV10 can choose the wrong magnetic order, or give one to a crystal that really has none."], "caution": "Some of these results are doubtful; see the notes after them.", "structure": {"cell": {"a": 6.418, "b": 6.619, "c": 9.402, "beta": 109.61}, "sites": [["Cs", "2e", 0.2513, 0.25, 0.4453], ["Ga", "2e", 0.7188, 0.25, 0.8348], ["U", "2e", 0.2655, 0.25, 0.9491], ["S", "2e", 0.9226, 0.25, 0.6835], ["S", "2e", 0.9484, 0.25, 0.0772], ["S", "4f", 0.4784, 0.5102, 0.8055]], "relaxed_in": "r²SCAN+rVV10", "starting_structure": "a calculated one from the Alexandria database"}, "values": {"band_gap_eV": 2.33, "gap_type": "direct", "least_direct_gap_eV": 2.33, "band_gap_with_spin_orbit_eV": null}, "ground_state": {"method": "r²SCAN+rVV10", "program": "dft", "energy_above_hull_meV_per_atom": 41, "band_gap_eV": 0.83, "band_gap_with_spin_orbit_eV": 0.0, "magnetic_order": "antiferromagnetic"}, "notes_on_the_results": {"notes": ["HSE06's state is the lower of two that were found with the d or f orbitals filled differently, by 10 meV per atom."]}, "run_times": {"this_property": ["HSE06 single point with band energies, 2 runs (28 atoms, 12 k-points, bands at 8 k-points, spin-polarised): 20 to 22 min each on 32 vCPUs (Intel Xeon).", "PBEsol+U single point, 2 runs (28 atoms, 9 k-points, spin-polarised): 76 s to 1.9 min each on 4 vCPUs (Intel Xeon).", "PBEsol+U search for the lowest filling of the orbitals (28 atoms, 9 k-points, spin-polarised, light settings): 9.7 min on 4 vCPUs (Intel Xeon).", "Together these used 23 vCPU-hours."]}}